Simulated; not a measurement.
{"formula": "Sc6Cu7Zn16", "space_group": "Fm-3m", "property": "optical response and colour of a metal", "method": {"name": "r²SCAN", "program": "dft", "known_error": "In our tests on 21 metals, its reflectance near 633 nm missed the measured one by 4 percentage points in the median, but by 19 to 28 in copper, TiN and AuAl₂, and in an earlier test by 38 in VN."}, "notes": ["The spectrum is that of independent particles, without local fields or spin–orbit coupling. The free electrons' damping isn't calculated, but taken as 0.1 eV. The transitions between bands are smeared by 0.1 eV, and their lifetimes, which would smooth peaks and dips, are left out.", "A reflectance is a flat surface's at normal incidence, and the colour is that of its mirror reflection in daylight. They and ε are means over polarisations. The film is free-standing and has that mean ε, and the sunlight is AM1.5G. The sphere is far smaller than the wavelength, and a value for a range is a mean over photon energy.", "r²SCAN puts the filled d bands of Cu too high, so any transitions from them begin too low, in a true metal by some tenths of an eV.", "The lowest plasmon is taken as the first energy at which ε₁ rises through zero with an ε₂ under 2, or under 5 if that zero is sharp. The strongest peak of energy loss can lie far higher. Over 8 eV ε₁ often grazes zero, so the plasmon can be many eV wide, and another zero could have counted. Its energy hasn't been tested against measurement."], "values": {"unscreened_plasma_energy_of_free_electrons_eV": 2.48, "lowest_plasmon_eV": 13.1, "interband_onset_eV": null, "reflectance_percent": {"450 nm": 50, "550 nm": 59, "633 nm": 59, "650 nm": 60}, "permittivity_at_633_nm": {"ε1": -6.5, "ε2": 15}, "interband_ε2": {"0.5 eV": 116, "0.75 eV": 87, "1 eV": 73, "1.25 eV": 37, "1.5 eV": 21, "2 eV": 16, "3 eV": 9.0, "5 eV": 11}, "plasmonic_quality_−ε1/ε2_at_633_nm": 0.42, "colour_CIELAB": {"L*": 81, "a*": -1, "b*": 8, "C*": 8}, "sunlight_absorbed_by_an_opaque_piece_percent": 34, "daylight_through_a_10_nm_film_percent": 30, "absorption_of_a_small_sphere_in_water_um2_per_um3": {"400 to 700 nm": 22, "700 to 1350 nm": 3.8}, "mean_interband_ε2_from_800_to_2500_nm": 64}, "structure": {"cell": {"a": 12.021}, "sites": [["Sc", "24e", 0.2967, 0, 0], ["Cu", "4a", 0, 0, 0], ["Cu", "24d", 0, 0.25, 0.25], ["Zn", "32f", 0.12, 0.12, 0.12], ["Zn", "32f", 0.3311, 0.3311, 0.3311]], "relaxed_in": "r²SCAN", "starting_structure": "a guess, made by putting other elements into another crystal's structure, and relaxing or resizing it with learned potentials"}, "ground_state": {"method": "r²SCAN", "program": "dft", "energy_above_hull_meV_per_atom": 0, "magnetic_order": "none"}, "notes_on_the_results": {"notes": ["The mean ε₁ first rises through zero at 3.11 eV, but with an ε₂ of 9.6 that is too damped to count as a plasmon. The lowest zero that is sharp, or has little loss, is the plasmon at 13.10 eV.", "Up to 8 eV, the mean ε₂ of the transitions between bands has a local peak of 12 at 3.9 eV. It is already over 1 at 0.3 eV, the lowest energy that is looked at, so no onset is given. A clear window, in which it stays under 1 just above the plasmon, is looked for only where the plasmon lies under 5 eV.", "Between 0.5 and 5 eV, a small sphere of it in water absorbs with its most prominent peak at 2.92 eV, where its cross-section for each volume is 34 μm² per μm³ and ε is −1.6 + 8.8i. By 5 eV that cross-section has risen further, to 48. The sphere's plasmon needs ε₁ near −3.5 and a small ε₂."]}, "run_times": {"this_property": ["r²SCAN single point with independent-particle optics (29 atoms, 5×5×5 k-mesh, 358 bands, k·p interpolation between the k-points): 4.0 min on 4 vCPUs (Intel Xeon)."]}}